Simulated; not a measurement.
{"formula": "C6H16Cl4MnN2", "space_group": "P2_1/m", "property": "effective masses", "method": {"name": "r²SCAN+rVV10 without spin–orbit coupling or phonons, as the bare bands' conductivity masses, averaged over each edge's carriers at 300 K", "program": "The DFT code and BoltzTraP2 26.3.1"}, "notes": ["A carrier's mass is the harmonic mean over directions.", "The distance to the next band is the least at one k-point, among the states within 0.1 eV of the edge.", "The moments are held in their order, which a real crystal may have lost at 300 K. Another order, even of nearly the same energy, can halve or double a heavy mass.", "Values are capped at 50 mₑ. A heavier mass is only rough, and the interpolation's noise can make it far too light.", "The remaining notes are on the crystal's structure and ground state.", "Without a U, the gap in r²SCAN+rVV10 of a compound with moments on an open d shell can be several times too narrow.", "r²SCAN+rVV10 can choose the wrong magnetic order, or give one to a crystal that really has none."], "caution": "Some of these results are doubtful; see the notes after them.", "values": {"electron_mass_mₑ": "over 50", "electron_masses_by_direction_mₑ": {"at 2° from c": "over 50", "along b": "over 50", "at 2° from the normal to the bc plane": "over 50"}, "electron_density_of_states_mass_mₑ": 26, "effective_density_of_conduction_states_at_300_K_per_cm3": 3.3e+21, "distance_to_the_next_conduction_band_of_its_spin_eV": 0.0, "hole_mass_mₑ": "over 50", "hole_masses_by_direction_mₑ": {"at 14° from the normal to the bc plane": 34, "along b": "over 50", "at 14° from c": "over 50"}, "hole_density_of_states_mass_mₑ": 16, "effective_density_of_valence_states_at_300_K_per_cm3": 1.6e+21, "distance_to_the_next_valence_band_of_its_spin_eV": 0.0}, "structure": {"cell": {"a": 5.931, "b": 14.277, "c": 6.855, "beta": 90.11}, "sites": [["N", "4f", 0.0422, 0.081, 0.3762], ["H", "4f", 0.0317, 0.6339, 0.5425], ["H", "4f", 0.0017, 0.1596, 0.1183], ["H", "4f", 0.0487, 0.042, 0.7697], ["H", "4f", 0.2134, 0.07, 0.1093], ["H", "4f", 0.2657, 0.544, 0.7572], ["H", "4f", 0.2678, 0.1742, 0.2421], ["H", "4f", 0.3061, 0.5141, 0.3977], ["H", "4f", 0.3435, 0.0912, 0.5358], ["Mn", "2e", 0.5379, 0.25, 0.7397], ["C", "4f", 0.1319, 0.5092, 0.6754], ["C", "4f", 0.1376, 0.1251, 0.1972], ["C", "4f", 0.2249, 0.0364, 0.4946], ["Cl", "2e", 0.1369, 0.25, 0.7055], ["Cl", "2e", 0.6577, 0.25, 0.4077], ["Cl", "4f", 0.3796, 0.6095, 0.105]], "relaxed_in": "r²SCAN+rVV10", "starting_structure": "a measured one from the Crystallography Open Database"}, "ground_state": {"method": "r²SCAN+rVV10", "program": "dft", "energy_above_hull_meV_per_atom": 104, "magnetic_order": "antiferromagnetic"}, "notes_on_the_results": {"notes": ["Electrons: 54 mₑ at 2° from c, 230 along b and 500 at 2° from the normal to the bc plane, with a harmonic mean of 120. Their density-of-states mass, with all bands and valleys, is 26.1 mₑ. At the edge's own wavevector, the next band of its spin lies 0.01 eV higher. Among the states within 0.1 eV of the edge, that vertical distance falls to zero.", "Holes: 33.5 mₑ at 14° from the normal to the bc plane, 86 along b and 110 at 14° from c, with a harmonic mean of 60. Their density-of-states mass, with all bands and valleys, is 16.1 mₑ. At the edge's own wavevector, the next band of its spin lies 0.03 eV lower. Among the states within 0.1 eV of the edge, that vertical distance falls to zero.", "The magnetic cell is twice as large as the crystal's primitive cell. That folds the bands, so the next band can be the same one, brought from another wavevector.", "The interpolation failed our checks on a uniform k-mesh of 54 points, so these masses are from one of 120, with any finer points near the band edges.", "The remaining notes are on the crystal's structure and ground state.", "Its volume ends 6% smaller than in the measured structure from which it began. The calculation leaves out thermal and zero-point expansion."], "on_the_method": {"known_error": "We have no test on magnets or on crystals of molecules or on bands as narrow as its electrons' and holes', whose masses depend strongly on the functional, and whose real carriers often hop as small polarons."}}, "run_times": {"this_property": ["r²SCAN+rVV10 single point with band energies, 14 runs (116 atoms, 32 k-points, spin-polarised): from 31 s (bands at 2 k-points) to 5.2 min (bands at 160 k-points) on 16 vCPUs, summing to 41 min.", "BoltzTraP2, band interpolation and Boltzmann transport, 2 runs (116 atoms, 32 bands): 5 s (20 irreducible k-points) and 6 s (210 irreducible k-points) on 4 vCPUs (AMD EPYC).", "Together these used 11 vCPU-hours."]}}